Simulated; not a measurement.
{"formula": "HfNbMnCo", "space_group": "F-43m", "property": "orbital make-up of the electronic states", "method": {"name": "r²SCAN, with Löwdin's projections of the states", "program": "our DFT code", "known_error": "In our tests on 61 crystals, our DFT code and VASP agreed within 0.05 eV on a centre and 1 point on a share nine times in ten, but another choice of orbitals often changes a share by 10 to 60% of itself, and typically moves a centre by 0.1 eV, or by 0.3 for an early metal's d and 0.7 for a metal's p."}, "notes": ["Our DFT code projects the states on free atoms' orbitals, made orthogonal by Löwdin's method, and our own script averages over energy, so counts and shares are approximate.", "A shell's centre is the mean energy of the middle 80% of its filled states, over all its element's atoms, and its marks are the means around their 10% and 90% points. Its count includes its share of the bonds, so a formally empty shell has one too.", "Energies are from the Fermi level, and states are counted down to −12 eV, or −17 for Hf 5d and Nb 4d. A shell may have gaps between its marks, so its centre is a mean and needn't be a level. Weight in a distant band can pull a mark far out, and the centre too.", "Densities of states are of both spins, and are converged to about 5%, except beside narrow peaks and in dips. Those at the Fermi level are averaged over about 0.1 eV, so beside a steep edge they take in its tail.", "The rest of the states lies in shells that aren't named, such as most elements' outer s, or in no orbital, as between the atoms. Most metals' empty p shells aren't projected on, so their neighbours' counts and shares take in part of that weight.", "These states are calculated without spin–orbit coupling, which would split Hf 5d.", "The remaining notes are on the crystal's structure and ground state.", "r²SCAN puts the magnetic metals Cr, Fe and Co too low in energy beside many of their compounds, so one that has been made can seem unstable, most of all where that element is among its competing phases.", "r²SCAN can give a metal moments that are too large, or that the real one lacks, and can choose the wrong order."], "values": {"filled_shells": {"Hf 5d": {"electrons_per_atom": 3.2, "centre_eV": -2.41, "lower_mark_eV": -4.3, "upper_mark_eV": -0.8}, "Nb 4d": {"electrons_per_atom": 4.3, "centre_eV": -2.44, "lower_mark_eV": -4.3, "upper_mark_eV": -0.8}, "Mn 3d": {"electrons_per_atom": 6.0, "centre_eV": -1.44, "lower_mark_eV": -3.1, "upper_mark_eV": -0.7}, "Co 3d": {"electrons_per_atom": 7.7, "centre_eV": -2.41, "lower_mark_eV": -3.8, "upper_mark_eV": -1.0}}, "states_at_the_fermi_level_per_eV_per_atom": 0.46, "mean_states_per_eV_per_atom_in_ranges_from_the_fermi_level": {"−1.5 to 0 eV": 1.38, "−0.3 to 0 eV": 0.62, "0 to 0.3 eV": 0.43, "0 to 1.5 eV": 0.8}, "shares_at_the_fermi_level_percent": {"Nb 4d": 28, "Mn 3d": 25, "Hf 5d": 17, "Co 3d": 14, "the rest": 17}, "states_at_the_fermi_level_per_eV_per_atom_of_its_element": {"Hf 5d": 0.31, "Nb 4d": 0.52, "Mn 3d": 0.46, "Co 3d": 0.25}}, "structure": {"cell": {"a": 6.21}, "sites": [["Hf", "4a", 0, 0, 0], ["Nb", "4b", 0.5, 0.5, 0.5], ["Mn", "4c", 0.25, 0.25, 0.25], ["Co", "4d", 0.75, 0.75, 0.75]], "relaxed_in": "r²SCAN", "starting_structure": "a calculated one from the Alexandria database"}, "ground_state": {"method": "r²SCAN", "program": "our DFT code", "energy_above_hull_meV_per_atom": 124, "magnetic_order": "ferromagnetic"}, "notes_on_the_results": {"notes": ["Within 1.5 eV of the Fermi level the density of states, per eV and atom and averaged over about 0.1 eV, is highest (2.45) at +1.45 eV. Within 1.5 eV of the Fermi level it is lowest (0.27) at +0.75 eV."]}, "run_times": {"this_property": ["Our DFT code, r²SCAN single point with density of states (4 atoms, 10×10×10 k-mesh, 18×18×18 k-mesh for the density of states, spin-polarised): 92 s on 4 vCPUs (Intel Xeon)."]}}